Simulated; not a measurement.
{"formula": "SrMgAsI", "space_group": "R-3m", "property": "refractive index and optical absorption", "method": {"name": "r²SCAN+rVV10 by independent particles, moved to HSE06's gap, without excitons, local fields, phonons or spin–orbit coupling", "program": "dft", "known_error": "In our tests on 54 crystals with direct gaps over 1.2 eV, it missed the refractive index measured below the gap by 3% on average, while Abbe numbers were about a quarter too high, and absorption near the edge was often only half the measured."}, "notes": ["Local fields would lower the index and the absorption most for light polarised perpendicular to its layers. In our tests on four layered semiconductors, that index less the one within the layers was 0.2 to 0.6 too high, so a large birefringence may be half the real one, and a small one many times too small or of the wrong sign. If p, d or f levels of I form a band edge, spin–orbit coupling mixes them, which can brighten a weak or forbidden transition, though not one that parity forbids, and can shrink the spread between polarisations.", "The onsets share the error of HSE06's gap. In our tests on 150 semiconductors to which it gave 1 to 4 eV, HSE06 missed the measured gap by 0.3 eV on average, and was up to about 1 eV too narrow in ionic ones.", "Coordinates of k are in the reciprocal axes of the conventional cell.", "The remaining notes are on the crystal's structure and ground state.", "The gap in r²SCAN+rVV10 is typically 20 to 30% too narrow, by our tests.", "With spin–orbit coupling a gap in r²SCAN+rVV10 is usually too narrow, so it needn't be nearer the real one than the gap without."], "caution": "Some of these results are doubtful; see the notes after them.", "structure": {"cell": {"a": 4.468, "c": 44.023}, "sites": [["Sr", "6c", 0, 0, 0.0834], ["Mg", "6c", 0, 0, 0.3118], ["As", "6c", 0, 0, 0.3731], ["I", "6c", 0, 0, 0.2057]], "relaxed_in": "r²SCAN+rVV10", "starting_structure": "a calculated one from the Alexandria database"}, "values": {"refractive_index_at_long_wavelengths": 2.34, "electronic_permittivity": 5.5, "refractive_index_at_589_nm": 2.53, "refractive_index_at_589_nm_by_polarisation": {"across c": 2.54, "along c": 2.49}, "birefringence_at_long_wavelengths": 0.019, "birefringence_at_589_nm": 0.048, "abbe_number": null, "onset_of_direct_absorption_at_1_per_μm_eV": 3.12, "onset_above_band_gap_eV": 0.71, "onset_of_direct_absorption_at_10_per_μm_eV": 3.59, "direct_absorption_at_589_nm_per_μm": 0, "efficiency_of_an_ideal_solar_cell_0.5_μm_thick_by_direct_absorption_percent": 2.5}, "ground_state": {"method": "r²SCAN+rVV10", "program": "dft", "energy_above_hull_meV_per_atom": 21, "magnetic_order": "none"}, "notes_on_the_results": {"notes": ["Every transition is moved up by 0.31 eV, which makes the least direct gap 2.97 eV, as in HSE06. The band gap in HSE06 is 2.41 eV, and without phonons nothing is absorbed between the two.", "The transition across r²SCAN+rVV10's least direct gap, at the zone-boundary point k = (0, 0.5, 1), is forbidden or nearly so: its Kane energy 2|p|²/m is under 0.01 eV. The first transition at that point whose mean Kane energy is 1 eV or more lies 0.71 eV higher.", "Some polarisation reaches 1 per μm at 3.11 eV, and at 3.28 eV all of them do, a spread of 0.17 eV. By axis, it is first reached at 3.11 eV across c and 3.28 eV along c.", "Up to 10 eV, the mean ε₂, smoothed by 0.1 eV, has peaks of 8.6 at 4.1 eV, 8.8 at 5.0 eV and 9.8 at 5.7 eV.", "The mean index rises by 0.1651 from 656 to 486 nm, for an Abbe number of 9.2, which doesn't count, since with phonons the crystal would absorb some of that light across its indirect gap.", "Sunlight (AM1.5G) offers 7.3 mA/cm² above the band gap of 2.41 eV, of which a film 500 nm thick on a mirror, with no reflection at its front, absorbs 1.3 by direct transitions. With only the radiative loss of a perfect absorber with that gap, a film's efficiency would be 2.5%. With so indirect a gap a real film also absorbs with a phonon's help, as silicon does, and could be far more efficient.", "Spin–orbit coupling, which is left out, narrows the least direct gap by 0.12 eV, and may move the onsets by as much."]}, "run_times": {"this_property": ["HSE06 single point with band energies (8 atoms, 49 k-points, bands at 3 k-points): 18 s on 16 vCPUs (Intel Xeon).", "r²SCAN+rVV10 single point with independent-particle optics (8 atoms, 100 k-points, 107 bands, k·p interpolation between the k-points): 31 s on 4 vCPUs (AMD EPYC).", "r²SCAN+rVV10 single point with independent-particle optics (8 atoms, 100 k-points, 1 k-point for the optics, 29 empty bands): 16 s on 4 vCPUs (AMD EPYC).", "Together these used 7.9 vCPU-minutes."]}}